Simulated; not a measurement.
{"formula": "CdSnP2", "space_group": "I-42d", "property": "the elastic constants, and the bulk, shear and Young's moduli, in a hybrid", "method": {"name": "small strains in a hybrid, starting from the crystal as relaxed in PBE0", "program": "dft", "run_in": "PBE0", "as_run": ["The DFT code strained the relaxed crystal in PBE0. Its stresses are corrected for a coarse k-mesh by runs of r²SCAN."], "in_general": "The crystal is strained slightly along each independent direction, in the hybrid that relaxed it and its own magnetic order. Each cell's atoms are relaxed on a coarse k-mesh, and r²SCAN's change of stress on a fine one corrects for that, except in a magnetic or correlated insulator, or where a strain nearly closes r²SCAN's gap. The moduli are Hill's means at 0 K. The DFT code relaxes the crystal and each strained cell's atoms, and gives the stresses. Our own scripts combine them and fit the constants."}, "notes": ["The DFT code strained the relaxed crystal in PBE0. Its stresses are corrected for a coarse k-mesh by runs of r²SCAN."], "structure": {"cell": {"a": 5.927, "c": 11.573}, "sites": [["Cd", "4a", 0, 0, 0], ["Sn", "4b", 0, 0, 0.5], ["P", "8d", 0.2592, 0.25, 0.125]], "relaxed_in": "PBE0", "starting_structure": "a calculated one from the Materials Project"}, "values": {"bulk_modulus_in_GPa": 67, "shear_modulus_in_GPa": 33, "Young's_modulus_in_GPa": 85}, "notes_on_the_results": {"notes": ["Elastic constants in GPa (atoms relaxed under strains of about 1%, x along a and y in the plane of a and b): C₁₁ = 96.1, C₁₂ = 51.4, C₁₃ = 52.9, C₃₃ = 94.2, C₄₄ = 44.7, C₆₆ = 43.6.", "A polycrystal, by Hill's mean: bulk modulus 66.8 GPa, shear modulus 33.2 GPa, Young's modulus 85.3 GPa, Poisson's ratio 0.29.", "Held at the hybrid's lattice and not its own, and with its atoms relaxed, r²SCAN gives a bulk modulus of 66.3 GPa and a shear modulus of 31.5 GPa."]}, "run_times": {"this_calculation": ["r²SCAN relaxation in a fixed cell for the elastic constants (8 atoms, 245 k-points, 3 steps): 42 s on 4 vCPUs (AMD EPYC).", "r²SCAN relaxation in a fixed cell for the elastic constants, 4 runs (8 atoms, 245 k-points): from 24 s (5 steps) to 38 s (4 steps) on 16 vCPUs, summing to 2.0 min.", "PBE0 relaxation in a fixed cell for the elastic constants, 4 runs (8 atoms, 75 k-points, 2 steps): 75 s to 5.3 min each on 16 vCPUs, summing to 11 min.", "r²SCAN single point for the elastic constants, 8 runs (8 atoms): from 7 s (75 k-points) to 19 s (245 k-points) on 4 vCPUs (AMD EPYC), summing to 98 s.", "Together these used 3.5 vCPU-hours."]}}